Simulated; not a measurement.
{"formula": "Pd6GaAl", "space_group": "P4/mmm", "property": "plasma frequency and Fermi velocity", "method": {"name": "r²SCAN", "program": "The DFT code and BoltzTraP2 26.3.1", "known_error": "In our tests on 28 metals, its plasma frequencies missed the measured ones by 13% in the median and were mostly too high, most of all in the magnets Fe and FeSn, at 1.7 and 2.6 times the measured."}, "notes": ["BoltzTraP2 interpolated the bands from 1092 irreducible k-points. The sums over the Fermi surface are at 300 K, without spin–orbit coupling. The plasma frequency is Drude's, unscreened. All electrons are taken to have one mean free path λ, which isn't calculated. Correlations that make electrons heavier are left out."], "caution": "The crystal's structure or ground state is in some doubt; see the notes after the results.", "structure": {"cell": {"a": 3.88, "c": 7.75}, "sites": [["Pd", "1a", 0, 0, 0], ["Pd", "1b", 0, 0, 0.5], ["Pd", "4i", 0, 0.5, 0.2519], ["Ga", "1c", 0.5, 0.5, 0], ["Al", "1d", 0.5, 0.5, 0.5]], "relaxed_in": "r²SCAN", "starting_structure": "a guess, made by putting other elements into another crystal's structure, and relaxing or resizing it with learned potentials"}, "values": {"plasma_frequency_eV": 4.77, "rms_fermi_velocity_1e5_m_per_s": 4.08, "resistivity_times_mean_free_path_1e-16_ohm_m2": 10.2, "lowest_plasma_frequency_eV": 4.44, "highest_plasma_frequency_eV": 4.93, "resistivity_times_mean_free_path_along_best_axis_1e-16_ohm_m2": 9.84, "resistivity_times_mean_free_path_along_worst_axis_1e-16_ohm_m2": 10.8}, "ground_state": {"method": "r²SCAN", "program": "dft", "energy_above_hull_meV_per_atom": 55, "magnetic_order": "none"}, "notes_on_the_results": {"notes": ["The plasma frequency is 4.93 eV in the ab plane and 4.44 along c, with a root mean square of 4.77. On their own k-mesh, these sums have 0.76 states per eV and atom at the Fermi level.", "The resistivity times λ is 9.84 × 10⁻¹⁶ Ω m² in the ab plane and 10.8 along c, with a harmonic mean of 10.2.", "The remaining notes are on the crystal's structure and ground state.", "Another structure of this formula, one from Alexandria in space group Cmmm, lies 40 meV per atom below the crystal."]}, "run_times": {"this_property": ["r²SCAN single point with band energies, 2 runs (8 atoms, 384 k-points): 16 s (bands at 72 k-points) and 18 s (bands at 175 k-points) on 4 vCPUs (Intel Xeon).", "r²SCAN single point with band energies, 5 runs (8 atoms, 384 k-points): from 11 s (bands at 405 k-points) to 27 s (bands at 320 k-points) on 16 vCPUs, summing to 85 s.", "BoltzTraP2, band interpolation and Boltzmann transport, 4 runs (8 atoms, 7 bands): from 4 s (72 irreducible k-points) to 13 s (1,092 irreducible k-points) on 4 vCPUs (AMD EPYC), summing to 29 s.", "Together these used 27 vCPU-minutes."]}}